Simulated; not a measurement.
{"formula": "Ca2HgBr6", "space_group": "C2/m", "property": "one free layer's structure and bands, and the energy to peel it off the crystal", "method": {"name": "r²SCAN+rVV10, with HSE06 for the gap that is marked so", "program": "dft", "known_error": "In our tests its exfoliation energies lay within the wide scatter of measurements for three crystals and 35% under the one measurement for a fourth, the gaps of 11 monolayers were on average a fifth narrower than tunnelling spectra give on a substrate (which itself narrows them), and the ionisation energies of three dichalcogenides were within 0.15 eV of the usual values on a substrate, so that with the narrow gaps their affinities came out 0.4 to 0.6 eV too large, while wide-gap BN's ionisation energy was 1.5 eV too small. Those tests were all without HSE06."}, "notes": ["Here k is in the reciprocal vectors of the layer's cell.", "The layer's other figures leave out spin–orbit coupling.", "The shortest contact between the crystal's layers is Br–Br.", "The layer was relaxed with about 14 Å of vacuum between its images, keeping its symmetry, and wasn't tested for distortions or unstable vibrations. Its cell is converged to about 0.3% by its stress, with any steps made between relaxations in fixed cells.", "The space group and the ground state are the bulk crystal's, as are the sizes of the errors in the later notes, though their warnings about the method hold for the layer too.", "The remaining notes are on the crystal's structure and ground state.", "The gap of a halide in r²SCAN+rVV10 is typically 25 to 35% too narrow, by our tests."], "caution": "Some of these results are doubtful; see the notes after them.", "structure": {"free_layer": {"layer_group_in_its_standard_setting": "c2/m11", "cell": {"a": 4.159, "b": 10.915, "gamma": 100.98}, "columns": ["element", "x", "y", "height_Å"], "atoms": [["Ca", 0.3355, 0.6709, -0.022], ["Ca", 0.6645, 0.3291, 0.022], ["Hg", 0.0, 0.0, 0.0], ["Br", 0.8913, 0.7827, -1.623], ["Br", 0.5519, 0.1038, -1.585], ["Br", 0.2212, 0.4423, -1.572], ["Br", 0.7788, 0.5577, 1.572], ["Br", 0.4481, 0.8962, 1.585], ["Br", 0.1087, 0.2173, 1.623]], "relaxed_in": "r²SCAN+rVV10"}, "bulk_crystal": {"cell": {"a": 14.432, "b": 4.159, "c": 9.563, "beta": 102}, "sites": [["Ca", "4i", 0.3362, 0, 0.6698], ["Hg", "2a", 0, 0, 0], ["Br", "4i", 0.0226, 0, 0.302], ["Br", "4i", 0.3047, 0, 0.361], ["Br", "4i", 0.3633, 0, 0.9788]], "relaxed_in": "r²SCAN+rVV10", "starting_structure": "a calculated one from the Alexandria database"}}, "values": {"exfoliation_energy_meV_per_Å2": 10.9, "exfoliation_energy_meV_per_atom": 54, "layer_band_gap_eV": 2.82, "layer_gap_is_direct": null, "layer_least_direct_gap_eV": 2.83, "layer_least_direct_gap_at": "Γ", "layer_band_gap_hse06_eV": 3.52, "layer_band_gap_with_spin_orbit_eV": 2.78, "layer_ionisation_energy_eV": 7.48, "layer_electron_affinity_eV": 4.66, "layer_magnetic_order": "none", "layer_thickness_between_outermost_nuclei_Å": 3.25, "layer_strain_when_freed_percent": 0.0, "layer_spacing_in_the_crystal_Å": 6.3, "shortest_contact_between_layers_Å": 3.91}, "ground_state": {"method": "r²SCAN+rVV10", "program": "dft", "energy_above_hull_meV_per_atom": 17, "magnetic_order": "none"}, "notes_on_the_results": {"notes": ["The layer's gap comes out indirect, with its valence top at k = (0, 0.5) and its conduction bottom at Γ, but by under 0.1 eV, too little for the method to settle.", "In HSE06, by the DFT code, at the same positions and without spin–orbit coupling, the layer's gap is 3.52 eV, direct or nearly so. The crystal's gap in HSE06 is 3.04 eV.", "In the DFT code's r²SCAN+rVV10, the layer's gap is 2.78 eV with spin–orbit coupling and 2.82 eV without."]}, "run_times": {"this_property": ["r²SCAN+rVV10 single point, 7 runs (9 atoms): from 16 s (10 k-points, cell with vacuum) to 22 s (90 k-points) on 4 vCPUs (Intel Xeon), summing to 2.3 min.", "r²SCAN+rVV10 single point, 5 runs (9 atoms, 90 k-points): 8 to 14 s each on 16 vCPUs (Intel Xeon), summing to 53 s.", "r²SCAN+rVV10 relaxation in a fixed cell, 3 runs (9 atoms, 18 k-points, cell with vacuum, 4 steps): 7 to 16 s each on 16 vCPUs, summing to 37 s.", "r²SCAN+rVV10 single point with band energies, 4 runs (9 atoms, 18 k-points, cell with vacuum): from 8 s to 27 s (both of those: bands at 37 k-points) on 16 vCPUs, summing to 61 s.", "HSE06 single point with band energies (9 atoms, 12 k-points, bands at 4 k-points): 16 s on 32 vCPUs (AMD EPYC).", "HSE06 single point with band energies (9 atoms, 36 k-points, bands at 3 k-points): 23 s on 16 vCPUs (Intel Xeon).", "r²SCAN+rVV10+SOC single point with band energies (9 atoms, 10 k-points, bands at 10 k-points, cell with vacuum): 16 s on 16 vCPUs (Intel Xeon).", "Together these used 68 vCPU-minutes."]}}